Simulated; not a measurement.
{"formula": "CaLa2MgFe", "space_group": "P4/mmm", "property": "Bader charges", "method": {"name": "r²SCAN, with Bader's analysis of the density", "program": "our DFT code", "known_error": "In our tests on over 100 crystals, our DFT code's and VASP's mean charges of an element differed by 0.01 e in the median, and by about 0.3 e at most, in perchlorates, where our DFT code's match a calculation with all the electrons."}, "notes": ["A Bader charge is not an oxidation state: in a salt it's usually smaller, and in an alloy it also counts how the atoms share the space.", "Our own script averages the atoms' charges, and gives any maximum of the density on a bond between two like atoms of a non-metal or metalloid to those atoms.", "Electrons between the atoms, as in an electride, count as an atom's unless the density has a maximum there.", "The remaining notes are on the crystal's structure and ground state.", "r²SCAN puts the magnetic metals Cr, Fe and Co too low in energy beside many of their compounds, so one that has been made can seem unstable, most of all where that element is among its competing phases.", "r²SCAN can give a metal moments that are too large, or that the real one lacks, and can choose the wrong order."], "caution": "The crystal's structure or ground state is in some doubt; see the notes after the results.", "structure": {"cell": {"a": 5.373, "c": 5.401}, "sites": [["Ca", "1a", 0, 0, 0], ["La", "2e", 0, 0.5, 0.5], ["Mg", "1c", 0.5, 0.5, 0], ["Fe", "1d", 0.5, 0.5, 0.5]], "relaxed_in": "r²SCAN", "starting_structure": "a calculated one from the Alexandria database"}, "values": {"mean_charges_e": {"Ca": 0.95, "La": 0.55, "Mg": 0.76, "Fe": -2.62}, "mean_basin_volumes_Å3": {"Ca": 23.2, "La": 33.9, "Mg": 19.6, "Fe": 42.5}, "electrons_outside_the_atoms_per_formula_unit": 0.21}, "ground_state": {"method": "r²SCAN", "program": "our DFT code", "energy_above_hull_meV_per_atom": 224, "magnetic_order": "antiferromagnetic"}, "notes_on_the_results": {"notes": ["The density has maxima away from the nuclei, whose 0.21 electrons per formula unit belong to no atom.", "The remaining notes are on the crystal's structure and ground state.", "Against the structure on which the magnetic orders were first compared, the lowest one's relaxation strains the crystal by up to 2.0%."]}, "run_times": {"this_property": ["Our DFT code, r²SCAN single point with Bader charges (10 atoms, 432 k-points, spin-polarised): 74 s on 16 vCPUs (Intel Xeon)."]}}